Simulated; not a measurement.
{"formula": "Ag2CdGeTeSe3", "space_group": "Cm", "property": "point defect", "of": {"defect": "Se on Te's site"}, "method": {"name": "HSE06 supercell at one k-point, with the atoms held where r²SCAN+rVV10 left them after a search in PBEsol, and corrected for its size", "program": "VASP 6.6.1, with our DFT code for the band gap and the permittivities, and pydefect 0.10.1 for the correction", "known_error": "This sort of defect wasn't checked systematically, but donors' levels deeper than 0.1 eV were 0.3 eV from measured ones on average, and anion vacancies' 0.5 eV."}, "notes": ["An electron that might trap itself beside it wasn't sought. Only the nearest neighbours are listed, so longer bonds may be left out.", "The remaining notes are on the crystal's structure and ground state.", "r²SCAN+rVV10 puts Cu's and Ag's filled d levels too high, so such a compound's gap is typically 0.6 to 1.1 eV too narrow, and can close."], "caution": "Some of these results are doubtful; see the notes after them.", "values": {"host_band_gap_eV": 0.7, "stable_charges": [0], "transition_levels": []}, "structure": {"cell": {"a": 8.529, "b": 8.358, "c": 7.38, "beta": 124.12}, "sites": [["Ag", "4b", 0, 0.2287, 0], ["Cd", "2a", 0.4705, 0, 0.4801], ["Ge", "2a", 0.9653, 0, 0.4816], ["Te", "2a", 0.3313, 0, 0.7476], ["Se", "2a", 0.8499, 0, 0.7087], ["Se", "4b", 0.3644, 0.2721, 0.2451]], "relaxed_in": "r²SCAN+rVV10", "starting_structure": "a calculated one from the Open Quantum Materials Database"}, "ground_state": {"method": "r²SCAN+rVV10", "program": "our DFT code", "energy_above_hull_meV_per_atom": 40, "magnetic_order": "none"}, "notes_on_the_results": {"notes": ["Charges from +2 to −2 were calculated, in a supercell of 48 atoms whose images lie 11.2 Å apart. There, at one mean-value k-point, away from Γ, VASP relaxed 16 defect structures with PBEsol, and then, with r²SCAN+rVV10, the best at each charge that the defect held. A relaxation stops, often at its first step in the second functional, once it is predicted to gain under 4 meV more in the first or 8 meV in the second, and that gain is counted. One that runs out of steps may have up to 50 meV left. The size correction (after Kumagai and Oba) uses a static permittivity of 10.6 to 11.8 by axis, from our DFT code's perturbation theory with r²SCAN. That functional gives this crystal a direct gap of only 0.20 eV, so the permittivity is a rough one, from a coarse k-mesh that avoids the points of high symmetry.", "VASP then ran HSE06 on one of the defect's structures and on the perfect cell, with the atoms held. Those are the states that were stable in r²SCAN or might become so, and the hybrid hasn't tested any other charge. The valence-band top is the perfect cell's highest level, moved by r²SCAN's step from its k-point to the true top, and the gap of 0.7 eV is HSE06's by our DFT code. These values leave out spin–orbit coupling, which narrows the ground state's gap by 0.05 eV.", "The defect is neutral at every Fermi level, with no level found in the gap. No positive state was found to be stable in the gap. No negative state was found to be stable in the gap.", "Counting from the valence-band top, the study from r²SCAN+rVV10's energies, in the same gap, has no level in the gap.", "At a charge of 0, it has 1 Ge at 2.42 Å, 2 Ag at 2.67 Å and 1 Cd at 2.68 Å, where Te had 1 Ge at 2.59 Å, 2 Ag at 2.77 Å and 1 Cd at 2.82 Å."]}, "run_times": {"this_property": ["Our DFT code, r²SCAN single point, 2 runs (8 atoms): 15 s (45 k-points) and 33 s (180 k-points) on 4 vCPUs (Intel Xeon).", "Our DFT code, r²SCAN single point with band energies (8 atoms, 96 k-points, bands at 194 k-points): 19 s on 16 vCPUs (AMD EPYC).", "Our DFT code, r²SCAN single point with band energies, 3 runs (8 atoms): from 17 s (96 k-points, bands at 5 k-points) to 20 s (100 k-points, bands at 4 k-points) on 4 vCPUs, summing to 56 s.", "Our DFT code, HSE06 single point with band energies, 2 runs (8 atoms, 75 k-points): 2.3 min (bands at 1 k-point) and 3.0 min (bands at 5 k-points) on 16 vCPUs (AMD EPYC).", "Our DFT code, HSE06 single point (8 atoms, 75 k-points): 2.0 min on 16 vCPUs (AMD EPYC).", "Our DFT code, r²SCAN DFPT permittivity and Born charges with their ground state (8 atoms, 36 k-points): 2.0 min on 16 vCPUs (AMD EPYC).", "Our DFT code, r²SCAN DFPT Γ-point phonons with their ground state (8 atoms, 36 k-points): 11 min on 16 vCPUs (AMD EPYC).", "pydefect, finite-size charge corrections, 15 runs: 2 to 3 s each on 4 vCPUs (AMD EPYC), summing to 37 s.", "Its runs, timed or not, include those on the perfect crystal, and the semilocal search for the defect's structures."]}}